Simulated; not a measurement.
{"formula": "Bi5Nb2O12", "space_group": "C2/m", "property": "electric field gradients and quadrupole couplings", "method": {"name": "r²SCAN", "program": "dft", "known_error": "In our tests on 74 crystals, none a known magnet or with a U, 83 quadrupole couplings lay typically 10% from the measured ones, but small ones can be far off, and in four salts with nearly degenerate d orbitals Fe's Mössbauer splittings were mostly 1.6 to 3 times too large."}, "notes": ["The gradients are for atoms at rest. Vzz is the tensor's principal value of largest size. A coupling is the size of eQVzz/h, for the isotope's tabulated quadrupole moment Q (Stone, IAEA, INDC(NDS)-0833, 2021, and for Bi arXiv:2503.19488). A site's number counts its element's sites in the structure's order. The gradients are calculated with harder PAW data than usual, which can change the gradients at elements other than Bi by about a tenth.", "Spin–orbit coupling is left out, which can move the gradients at and beside Bi. In our tests it moved some heavy elements' by next to nothing, and Bi's in Bi₂Se₃ by over half.", "The gradients are those of the magnetic state, whose order, uneven filling of the orbitals or slight distortion can give a site a gradient or an asymmetry that the structure's symmetry forbids. Where it makes a site's atoms differ, the largest is given. An NQR line leaves out the hyperfine field of that order, which would split it.", "The remaining notes are on the crystal's structure and ground state.", "With spin–orbit coupling a gap in r²SCAN is usually too narrow, so it needn't be nearer the real one than the gap without.", "r²SCAN can choose the wrong magnetic order, or give one to a crystal that really has none."], "caution": "Some of these results are doubtful; see the notes after them.", "values": {"sites": {"Bi1": {"Vzz_1e21_V_per_m2": -11.2, "asymmetry": 0.67, "Vzz_axis": "at 76° to its shortest bond (to O)", "isotope": "209Bi", "quadrupole_coupling_size_MHz": 114, "highest_NQR_line_MHz": 18.3}, "Bi2": {"Vzz_1e21_V_per_m2": 2.35, "asymmetry": 0.99, "isotope": "209Bi", "quadrupole_coupling_size_MHz": 24.0, "highest_NQR_line_MHz": 3.66}, "Bi3": {"Vzz_1e21_V_per_m2": -17.1, "asymmetry": 0.94, "Vzz_axis": "at 42° to its shortest bond (to O)", "isotope": "209Bi", "quadrupole_coupling_size_MHz": 174, "highest_NQR_line_MHz": 26.9}, "Nb": {"Vzz_1e21_V_per_m2": -6.58, "asymmetry": 0.42, "isotope": "93Nb", "quadrupole_coupling_size_MHz": 50.9, "highest_NQR_line_MHz": 8.36}, "O1": {"Vzz_1e21_V_per_m2": -3.04, "asymmetry": 0.91, "isotope": "17O", "quadrupole_coupling_size_MHz": 1.88, "highest_NQR_line_MHz": 0.504}, "O2": {"Vzz_1e21_V_per_m2": 2.31, "asymmetry": 0.59, "isotope": "17O", "quadrupole_coupling_size_MHz": 1.43, "highest_NQR_line_MHz": 0.404}, "O3": {"Vzz_1e21_V_per_m2": 3.06, "asymmetry": 0.93, "isotope": "17O", "quadrupole_coupling_size_MHz": 1.89, "highest_NQR_line_MHz": 0.507}, "O4": {"Vzz_1e21_V_per_m2": -2.86, "asymmetry": 0.49, "isotope": "17O", "quadrupole_coupling_size_MHz": 1.77, "highest_NQR_line_MHz": 0.509}}}, "structure": {"cell": {"a": 12.875, "b": 6.05, "c": 7.683, "beta": 108.34}, "sites": [["Bi", "2a", 0, 0, 0], ["Bi", "4i", 0.3023, 0, 0.1495], ["Bi", "4i", 0.3116, 0, 0.6859], ["Nb", "4h", 0, 0.2326, 0.5], ["O", "4i", 0.008, 0, 0.3144], ["O", "4i", 0.4971, 0, 0.6746], ["O", "8j", 0.1522, 0.2512, 0.082], ["O", "8j", 0.16, 0.2562, 0.5991]], "relaxed_in": "r²SCAN", "starting_structure": "a calculated one from the Alexandria database"}, "ground_state": {"method": "r²SCAN", "program": "dft", "energy_above_hull_meV_per_atom": 111, "magnetic_order": "antiferromagnetic"}, "notes_on_the_results": {"notes": ["By Löwdin's projections, Bi1's p orbital along the axis of Vzz holds 0.54 electrons, and the two across it 0.51 each on average; Bi2's p orbital along the axis of Vzz holds 0.52 electrons, and the two across it 0.53 each on average; Bi3's p orbital along the axis of Vzz holds 0.55 electrons, and the two across it 0.51 each on average. These counts move charge from anions to cations, so they compare only between sites with like neighbours, and to about 0.03 electron. In our tests an imbalance of under 0.2 electron followed the gradient poorly.", "Where the asymmetry is near 1, Vzz's sign and axis say little.", "The remaining notes are on the crystal's structure and ground state.", "The ground state's band edges weren't searched for again with spin–orbit coupling, so its gap with that may be too wide.", "Where a spin is spread over several atoms, as here, the gap in r²SCAN was typically about half of HSE06's in our tests."]}, "run_times": {"this_property": ["r²SCAN single point with electric field gradients (38 atoms, 108 k-points, spin-polarised, 800 eV cutoff): 2.6 min on 16 vCPUs (AMD EPYC).", "r²SCAN single point (38 atoms, 108 k-points, spin-polarised): 98 s on 16 vCPUs (AMD EPYC).", "Together these used 68 vCPU-minutes."]}}